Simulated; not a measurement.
{"material": "amorphous Dy₀.₆Al₀.₄O₁.₅ on monolayer WS₂", "family": "amorphous insulators on monolayer channels", "design": {"channel": "WS2", "host": "Dy", "guest": "Al", "share": 0.4, "nitrogen": 0}, "what": "one periodic stack of amorphous Dy₀.₆Al₀.₄O₁.₅ and monolayer WS₂, with two interfaces", "formula": "Al19Dy29W12H8O76S24", "method": "A stack is periodic, with one perfect trigonal prismatic sheet of 12 formula units between the two faces of a film of the insulator. The film was melted and quenched alone by the learned potential PET-MAD, with every mass set to 25 u, and four hydrogens on each face, which extra anions balance (two H₂O in an oxide). Restraints kept it within 21 Å, the anions apart, and each hydrogen on an anion near its face. That potential, with D3's dispersion, laid the sheet on the film and set the stack's height. Then r²SCAN+rVV10 relaxed its atoms for up to about eight steps at Γ, and r²SCAN at one other k-point lined up the sheet and the film's middle by the potentials at their atoms. The insulator's edges are medians over 6 cells of the glass alone, which PET-MAD quenched and r²SCAN relaxed. They are from PBE0 with 1/ε∞ of exact exchange, in one snapshot of PET-MAD's zero-point and 300 K vibrations. The sheet is cut from the 2H crystal, as r²SCAN+rVV10 relaxes that. Its edges are the free sheet's in HSE06, each moved as spin–orbit coupling moves r²SCAN's. The code is our DFT code, but for the crystal, the spin–orbit shifts and the glass's ε∞, which are VASP's.", "check_against_measurements": {"summary": "This method failed its check, against 20 barriers for holes by photoemission on MoS₂ and WS₂ of one or more layers. A change of insulator was 1.31 eV off (root mean square), where 0.5 was allowed and predicting no change gives 1.28. The values were 1.0 eV off, and the worst, one each of TiO₂ and ZnO, 2.5 eV. Three changes of channel on silica were 0.95 eV off, against 0.57. Six conduction edges by internal photoemission were from 0.4 eV too low to 1.4 eV too high. These figures are from before hydrogen was tethered to the anions in the melt. The channel's gap, which the barrier for electrons subtracts, is unchecked, as are the density, the permittivity and the bonds.", "properties": {}}, "known_limit": "Where our DFT code holds a lanthanide's 4f shell in the core, it uses pslibrary's PAW files with an added f projector. That projector was set by agreement with VASP, so a repeat in VASP isn't wholly independent.", "caveats": ["The barriers rest on the dipoles of the film's faces, which the potential and the assumed amount of hydrogen set, and the standard errors leave that out. The potential feels no long-range field, and nothing keeps a film unpolarised. So a stack's barriers are for the film's middle, between faces whose own can differ by 2 eV. An insulator that is grown on a sheet may meet it quite differently, and its screening of the sheet's gap isn't included.", "A stack has a gap if r²SCAN gives it over 0.3 eV at its one k-point. The others are averaged in, and the mean is unsound if they are the majority.", "The learned potential treated Dy as Y. DFT has Dy with its 4f shell in the core, so the edges leave out any 4f levels.", "By our own rule, a cell is partly crystallised if its cations' strongest Bragg peak is over half a perfect crystal's. Glassy ones have 0.15 to 0.4 of it, and some lie between.", "The hybrid's gaps of these glasses can miss those of real films by about 2 eV either way. Silica's is 9.9 eV against a measured 8.9 (Afanas'ev and Stesmans, 2000).", "The quick quench leaves defects in some films, such as molecules of water, or silicon with under four anions."], "this_stack": {"electron_barrier_ev": 2.781, "hole_barrier_ev": 1.395, "r2scan_gap_at_one_k_point_ev": 1.725}, "mean_of_all_stacks": {"electron_barrier_ev": 2.93, "hole_barrier_ev": 1.237, "percent_with_a_gap": 100.0}, "partly_crystallised": false, "strongest_bragg_peak_of_the_cations": 0.176, "closest_pair_across_without_hydrogen": {"atoms": "S–O", "angstrom": 2.72}, "hydrogens_on_no_anion": 0, "oxygens_with_two_or_more_hydrogens": 0, "quench_ps": 14.1, "structure_from_learned_potential": {"lattice_angstrom": [[10.97, 0.0, 0.0], [-5.485, 9.5, 0.0], [0.0, 0.0, 25.086]], "sites_fractional": [["W", 0.1578, 0.6464, 0.0574], ["S", 0.8243, 0.3133, 0.9947], ["S", 0.8241, 0.3131, 0.1195], ["W", 0.3248, 0.9801, 0.0567], ["S", 0.9912, 0.6473, 0.9961], ["S", 0.9904, 0.6473, 0.1189], ["W", 0.1576, 0.1478, 0.0563], ["S", 0.8241, 0.8132, 0.9953], ["S", 0.8237, 0.8143, 0.1193], ["W", 0.3256, 0.4803, 0.057], ["S", 0.991, 0.1476, 0.9942], ["S", 0.9912, 0.1465, 0.1191], ["W", 0.4915, 0.8128, 0.0558], ["S", 0.1573, 0.4799, 0.9957], ["S", 0.1579, 0.4785, 0.1194], ["W", 0.4911, 0.3124, 0.0573], ["S", 0.1571, 0.9796, 0.9946], ["S", 0.1577, 0.9823, 0.1183], ["W", 0.6569, 0.6461, 0.0573], ["S", 0.3251, 0.3139, 0.9944], ["S", 0.3251, 0.3132, 0.1187], ["W", 0.8238, 0.9806, 0.0566], ["S", 0.4911, 0.6453, 0.9939], ["S", 0.4914, 0.6477, 0.1191], ["W", 0.6572, 0.1461, 0.0566], ["S", 0.3225, 0.812, 0.9945], ["S", 0.3259, 0.8127, 0.118], ["W", 0.8235, 0.479, 0.0573], ["S", 0.4906, 0.1466, 0.9943], ["S", 0.4908, 0.1457, 0.1193], ["W", 0.9905, 0.8142, 0.0574], ["S", 0.6565, 0.4785, 0.9958], ["S", 0.6578, 0.4802, 0.1197], ["W", 0.9902, 0.3126, 0.0572], ["S", 0.6576, 0.9804, 0.9935], ["S", 0.6569, 0.9795, 0.1187], ["O", 0.2591, 0.3581, 0.7507], ["O", 0.7966, 0.2201, 0.4726], ["O", 0.1848, 0.4405, 0.8719], ["O", 0.2885, 0.7389, 0.5357], ["O", 0.5189, 0.4182, 0.5553], ["Dy", 0.7965, 0.0017, 0.3043], ["Dy", 0.3108, 0.9756, 0.366], ["Dy", 0.8927, 0.3185, 0.3806], ["Al", 0.396, 0.7156, 0.3132], ["Dy", 0.5204, 0.2587, 0.8258], ["Dy", 0.6528, 0.5988, 0.5008], ["O", 0.983, 0.8336, 0.6295], ["Dy", 0.7953, 0.4658, 0.7208], ["Al", 0.3427, 0.1991, 0.6253], ["O", 0.0853, 0.4092, 0.3319], ["O", 0.6352, 0.1662, 0.8599], ["Dy", 0.1174, 0.4465, 0.7213], ["O", 0.2914, 0.3389, 0.3639], ["O", 0.7411, 0.3199, 0.3312], ["O", 0.5041, 0.6522, 0.5667], ["O", 0.2238, 0.1142, 0.5739], ["Dy", 0.9766, 0.6974, 0.4223], ["O", 0.0511, 0.8218, 0.2586], ["Al", 0.6385, 0.3762, 0.5995], ["Dy", 0.1954, 0.121, 0.7475], ["Dy", 0.4873, 0.4603, 0.7172], ["Dy", 0.7675, 0.9945, 0.4796], ["Dy", 0.4062, 0.3773, 0.2849], ["Al", 0.8666, 0.0987, 0.7718], ["O", 0.7099, 0.8752, 0.6462], ["O", 0.7855, 0.7984, 0.3201], ["O", 0.04, 0.6383, 0.5979], ["O", 0.2398, 0.3872, 0.549], ["Dy", 0.7039, 0.6572, 0.8233], ["O", 0.6276, 0.9601, 0.5578], ["O", 0.8702, 0.1009, 0.3811], ["Al", 0.2389, 0.843, 0.4935], ["O", 0.5727, 0.4595, 0.3547], ["O", 0.026, 0.7557, 0.8335], ["Al", 0.7278, 0.4695, 0.3223], ["O", 0.2216, 0.2786, 0.2339], ["O", 0.4469, 0.9575, 0.7553], ["Dy", 0.3843, 0.2052, 0.5076], ["O", 0.3728, 0.6318, 0.3769], ["O", 0.5716, 0.8454, 0.3188], ["O", 0.9714, 0.0381, 0.7443], ["O", 0.0125, 0.03, 0.2988], ["O", 0.885, 0.2124, 0.2553], ["Al", 0.133, 0.372, 0.6066], ["O", 0.1063, 0.8759, 0.7209], ["O", 0.7553, 0.6445, 0.7406], ["O", 0.7809, 0.6926, 0.4326], ["Dy", 0.3641, 0.649, 0.4663], ["Dy", 0.098, 0.1093, 0.3822], ["O", 0.3099, 0.0907, 0.8079], ["Al", 0.6528, 0.8199, 0.5806], ["O", 0.2344, 0.5424, 0.6337], ["O", 0.514, 0.4592, 0.8124], ["Al", 0.0851, 0.7634, 0.6635], ["O", 0.2535, 0.7943, 0.4287], ["O", 0.1566, 0.4377, 0.4372], ["O", 0.4606, 0.4977, 0.4494], ["Al", 0.7502, 0.3573, 0.4765], ["O", 0.5743, 0.7421, 0.8451], ["O", 0.8345, 0.0871, 0.841], ["O", 0.6389, 0.4589, 0.2586], ["Al", 0.1825, 0.778, 0.2532], ["O", 0.9147, 0.2813, 0.7616], ["O", 0.4928, 0.2002, 0.5922], ["Dy", 0.3639, 0.5699, 0.8164], ["O", 0.3252, 0.1338, 0.3035], ["O", 0.2768, 0.8205, 0.6403], ["Dy", 0.1187, 0.3995, 0.2481], ["O", 0.3494, 0.3617, 0.6401], ["Dy", 0.0421, 0.2814, 0.4985], ["O", 0.577, 0.0551, 0.6609], ["Al", 0.2303, 0.4583, 0.3731], ["O", 0.2887, 0.9325, 0.2148], ["O", 0.7938, 0.6108, 0.8972], ["O", 0.9165, 0.1006, 0.5581], ["O", 0.6445, 0.4727, 0.6558], ["O", 0.3459, 0.5551, 0.277], ["O", 0.0255, 0.2651, 0.6571], ["O", 0.1148, 0.6059, 0.2263], ["O", 0.8024, 0.4604, 0.8157], ["O", 0.3626, 0.8252, 0.8581], ["O", 0.0725, 0.8245, 0.4986], ["O", 0.352, 0.1304, 0.6865], ["Al", 0.2119, 0.6688, 0.599], ["O", 0.0148, 0.5928, 0.6992], ["Dy", 0.0081, 0.9453, 0.5526], ["Dy", 0.8114, 0.142, 0.6241], ["O", 0.6983, 0.9624, 0.7525], ["O", 0.3292, 0.1666, 0.4197], ["Dy", 0.2162, 0.827, 0.7901], ["O", 0.8903, 0.4761, 0.4369], ["O", 0.8876, 0.6268, 0.3358], ["O", 0.2893, 0.7957, 0.3077], ["O", 0.4842, 0.6446, 0.7334], ["Dy", 0.1712, 0.0582, 0.2412], ["O", 0.7707, 0.4464, 0.5409], ["O", 0.5865, 0.3396, 0.4568], ["Dy", 0.6211, 0.6948, 0.3787], ["O", 0.3809, 0.0098, 0.5078], ["Dy", 0.5205, 0.8403, 0.7032], ["Al", 0.4922, 0.1038, 0.7119], ["Al", 0.4055, 0.4725, 0.583], ["O", 0.0022, 0.3844, 0.5659], ["O", 0.2314, 0.6296, 0.7727], ["Dy", 0.4505, 0.9792, 0.5857], ["Dy", 0.5934, 0.9529, 0.8331], ["O", 0.7825, 0.344, 0.6298], ["O", 0.0848, 0.8957, 0.3691], ["Al", 0.4547, 0.3579, 0.4078], ["Al", 0.9255, 0.5938, 0.8595], ["Al", 0.949, 0.8086, 0.3148], ["O", 0.5877, 0.7965, 0.4515], ["Dy", 0.8599, 0.2954, 0.848], ["O", 0.019, 0.0823, 0.4656], ["O", 0.7745, 0.8157, 0.5362], ["Al", 0.9106, 0.4679, 0.5854], ["O", 0.588, 0.2687, 0.7436], ["Dy", 0.8692, 0.8431, 0.6984], ["O", 0.9928, 0.5001, 0.8936], ["H", 0.0523, 0.5953, 0.1971], ["H", 0.6791, 0.4671, 0.2239], ["H", 0.8236, 0.2506, 0.2631], ["H", 0.3866, 0.9686, 0.2078], ["H", 0.3312, 0.806, 0.8945], ["H", 0.0853, 0.5026, 0.8893], ["H", 0.8277, 0.685, 0.9233], ["H", 0.189, 0.3825, 0.8997]]}, "structure_after_r2scan": {"lattice_angstrom": [[10.97, 0.0, 0.0], [-5.485, 9.5, 0.0], [0.0, 0.0, 25.086]], "sites_fractional": [["W", 0.1163, 0.6226, 0.053], ["S", 0.7832, 0.2898, 0.9898], ["S", 0.7823, 0.2886, 0.1149], ["W", 0.2835, 0.9562, 0.0522], ["S", 0.9504, 0.6267, 0.992], ["S", 0.9493, 0.6221, 0.1161], ["W", 0.1169, 0.1235, 0.0519], ["S", 0.7845, 0.7908, 0.9909], ["S", 0.7812, 0.79, 0.1156], ["W", 0.2845, 0.4562, 0.052], ["S", 0.9497, 0.123, 0.9894], ["S", 0.9504, 0.1227, 0.1151], ["W", 0.4499, 0.7887, 0.0514], ["S", 0.1166, 0.4562, 0.9906], ["S", 0.1169, 0.4539, 0.1151], ["W", 0.4505, 0.2894, 0.0511], ["S", 0.1153, 0.955, 0.9902], ["S", 0.1192, 0.9595, 0.1156], ["W", 0.6163, 0.6227, 0.0523], ["S", 0.2831, 0.2896, 0.9887], ["S", 0.2853, 0.2896, 0.1137], ["W", 0.7831, 0.9571, 0.0524], ["S", 0.4504, 0.6222, 0.989], ["S", 0.4499, 0.623, 0.1147], ["W", 0.6164, 0.1227, 0.0517], ["S", 0.2813, 0.7879, 0.9897], ["S", 0.2848, 0.7895, 0.1141], ["W", 0.7834, 0.4563, 0.0525], ["S", 0.4494, 0.1216, 0.9887], ["S", 0.4506, 0.1239, 0.114], ["W", 0.9501, 0.7911, 0.0543], ["S", 0.618, 0.457, 0.9891], ["S", 0.6154, 0.4552, 0.1146], ["W", 0.9492, 0.2885, 0.0524], ["S", 0.6168, 0.9562, 0.9888], ["S", 0.6153, 0.9559, 0.1144], ["O", 0.2668, 0.3653, 0.7487], ["O", 0.8159, 0.2284, 0.4741], ["O", 0.1329, 0.4183, 0.8514], ["O", 0.2992, 0.7399, 0.5388], ["O", 0.5323, 0.4177, 0.5556], ["Dy", 0.8137, 0.0102, 0.3068], ["Dy", 0.3249, 0.9813, 0.3701], ["Dy", 0.9149, 0.3291, 0.3827], ["Al", 0.414, 0.7258, 0.3175], ["Dy", 0.5251, 0.2675, 0.8261], ["Dy", 0.673, 0.6065, 0.5041], ["O", 0.9977, 0.8417, 0.6305], ["Dy", 0.8073, 0.4729, 0.7209], ["Al", 0.357, 0.2019, 0.6252], ["O", 0.1074, 0.4204, 0.3347], ["O", 0.6441, 0.1819, 0.8616], ["Dy", 0.1175, 0.4455, 0.721], ["O", 0.3131, 0.3479, 0.366], ["O", 0.7706, 0.336, 0.3301], ["O", 0.5159, 0.6528, 0.5662], ["O", 0.239, 0.1205, 0.5737], ["Dy", 0.9953, 0.7067, 0.4242], ["O", 0.0679, 0.8303, 0.2604], ["Al", 0.653, 0.3793, 0.5999], ["Dy", 0.1962, 0.1228, 0.7435], ["Dy", 0.4972, 0.4487, 0.7176], ["Dy", 0.7809, 0.9996, 0.4843], ["Dy", 0.4269, 0.3872, 0.2878], ["Al", 0.8574, 0.0826, 0.7744], ["O", 0.7089, 0.8724, 0.6499], ["O", 0.8026, 0.8084, 0.3236], ["O", 0.0493, 0.6427, 0.6029], ["O", 0.255, 0.3944, 0.5503], ["Dy", 0.6792, 0.6938, 0.8106], ["O", 0.6401, 0.9649, 0.561], ["O", 0.8932, 0.1136, 0.3816], ["Al", 0.2535, 0.8459, 0.496], ["O", 0.5937, 0.4678, 0.3574], ["O", 0.0731, 0.7425, 0.8438], ["Al", 0.75, 0.4822, 0.3245], ["O", 0.2421, 0.2901, 0.2356], ["O", 0.4703, 0.9778, 0.7615], ["Dy", 0.4018, 0.2058, 0.5084], ["O", 0.3906, 0.6417, 0.3813], ["O", 0.5894, 0.8559, 0.3233], ["O", 0.9697, 0.0358, 0.7436], ["O", 0.0296, 0.0347, 0.3013], ["O", 0.9088, 0.2249, 0.2578], ["Al", 0.1481, 0.3808, 0.6075], ["O", 0.1149, 0.882, 0.723], ["O", 0.7784, 0.6514, 0.7415], ["O", 0.7993, 0.7018, 0.4357], ["Dy", 0.3819, 0.6472, 0.472], ["Dy", 0.1137, 0.1189, 0.3854], ["O", 0.3146, 0.1052, 0.8046], ["Al", 0.6603, 0.8217, 0.5835], ["O", 0.2466, 0.5479, 0.6377], ["O", 0.5193, 0.4674, 0.8135], ["Al", 0.0962, 0.7682, 0.6659], ["O", 0.2632, 0.8019, 0.43], ["O", 0.1753, 0.4393, 0.4395], ["O", 0.4817, 0.5056, 0.4518], ["Al", 0.7681, 0.3646, 0.4776], ["O", 0.5304, 0.7353, 0.8506], ["O", 0.8318, 0.0854, 0.8434], ["O", 0.6593, 0.4722, 0.2613], ["Al", 0.2, 0.7878, 0.2547], ["O", 0.9034, 0.2634, 0.7572], ["O", 0.5084, 0.2022, 0.5941], ["Dy", 0.3544, 0.5501, 0.8122], ["O", 0.3438, 0.1437, 0.3054], ["O", 0.2878, 0.8237, 0.6439], ["Dy", 0.1398, 0.4115, 0.2517], ["O", 0.3634, 0.364, 0.6407], ["Dy", 0.054, 0.2852, 0.5006], ["O", 0.5879, 0.0545, 0.6664], ["Al", 0.2518, 0.467, 0.3759], ["O", 0.3062, 0.9422, 0.2151], ["O", 0.796, 0.6527, 0.8791], ["O", 0.9289, 0.1087, 0.562], ["O", 0.6591, 0.4796, 0.655], ["O", 0.3659, 0.5648, 0.2813], ["O", 0.0389, 0.2757, 0.658], ["O", 0.1362, 0.6172, 0.2256], ["O", 0.8161, 0.4605, 0.8103], ["O", 0.3678, 0.8881, 0.8655], ["O", 0.0881, 0.8301, 0.5018], ["O", 0.3605, 0.1301, 0.6862], ["Al", 0.2212, 0.6716, 0.6021], ["O", 0.0318, 0.5986, 0.7039], ["Dy", 0.0228, 0.9524, 0.5533], ["Dy", 0.8186, 0.1399, 0.6298], ["O", 0.6934, 0.9232, 0.7633], ["O", 0.3453, 0.1725, 0.4215], ["Dy", 0.2342, 0.8423, 0.7885], ["O", 0.9077, 0.4843, 0.4381], ["O", 0.9085, 0.6399, 0.3382], ["O", 0.3069, 0.8053, 0.3092], ["O", 0.5195, 0.6437, 0.74], ["Dy", 0.1905, 0.0692, 0.2447], ["O", 0.7857, 0.4535, 0.5419], ["O", 0.6033, 0.3428, 0.4575], ["Dy", 0.6381, 0.7025, 0.3826], ["O", 0.3972, 0.011, 0.5106], ["Dy", 0.5052, 0.8226, 0.7127], ["Al", 0.5052, 0.1128, 0.7139], ["Al", 0.4208, 0.4729, 0.5832], ["O", 0.0267, 0.4033, 0.5655], ["O", 0.2883, 0.6677, 0.761], ["Dy", 0.4625, 0.9807, 0.5904], ["Dy", 0.5838, 0.96, 0.839], ["O", 0.7961, 0.3452, 0.63], ["O", 0.1017, 0.907, 0.3719], ["Al", 0.4748, 0.3653, 0.4103], ["Al", 0.916, 0.5984, 0.8549], ["Al", 0.9676, 0.8221, 0.3171], ["O", 0.6034, 0.8004, 0.4559], ["Dy", 0.8687, 0.3014, 0.844], ["O", 0.029, 0.0837, 0.4686], ["O", 0.7873, 0.8227, 0.5404], ["Al", 0.9245, 0.4729, 0.5865], ["O", 0.5891, 0.283, 0.7429], ["Dy", 0.8716, 0.8425, 0.6963], ["O", 0.951, 0.4908, 0.9012], ["H", 0.067, 0.6017, 0.1986], ["H", 0.7019, 0.4802, 0.2272], ["H", 0.8486, 0.2629, 0.2685], ["H", 0.4067, 0.9854, 0.2179], ["H", 0.2927, 0.8379, 0.8904], ["H", 0.0503, 0.5199, 0.899], ["H", 0.8384, 0.7287, 0.9045], ["H", 0.1387, 0.3484, 0.8732]]}, "definitions": "The barrier for holes is the channel's valence edge less the insulator's, and that for electrons is the insulator's conduction edge less the channel's. By our own rule, the glass's valence edge passes over one filled level for every 20 anions, which in oxides usually puts it 0.2 to 0.7 eV under the highest, and with nitrogen can put it further. Its conduction edge passes over up to as many empty levels that are spread over fewer than ten atoms.", "run_times": ["r²SCAN and HSE06 on the channel in our DFT code, 2 runs (3 to 12 atoms): 22 to 28 s each on 16 vCPUs (AMD EPYC, Intel Xeon).", "melt, quench and vibrations of the glass with PET-MAD, 6 runs (105 atoms): 849 to 992 s each on 4 vCPUs (Intel Xeon).", "r²SCAN relaxation of the glass in our DFT code, 6 runs (105 atoms): 105 to 225 s each on 16 vCPUs (AMD EPYC).", "levels of the glass in our DFT code, once with HSE06 and twice with dielectric-dependent PBE0, 6 runs (105 atoms): 198 to 584 s each on 16 vCPUs (AMD EPYC, Intel Xeon).", "melt and quench of the film with PET-MAD, 16 runs (132 atoms): 910 to 2,129 s each on 4 vCPUs (AMD EPYC, Intel Xeon).", "relaxation of the sheet on the film with PET-MAD and D3, 16 runs (168 atoms): 279 to 630 s each on 4 vCPUs (AMD EPYC, Intel Xeon).", "r²SCAN+rVV10 relaxation of the stack in our DFT code, 16 runs (168 atoms): 64 to 217 s each on 16 vCPUs (AMD EPYC, Intel Xeon)."]}